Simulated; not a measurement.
{"fragment": "Cu(CH3N(CH3)CH2C(CH3)O)(dmap)", "formula": "CuC10H23N2O2", "abbreviations": {"dmap": "1-dimethylamino-2-propoxide, C5H12NO"}, "face": "η₂-CuAl(001)", "about": "Part of a network of reactions for the thermal atomic layer deposition of CuAl on itself. The slab was cut from the crystal at rev-vdW-DF2's lattice (a = 12.064, b = 4.085, c = 6.914 Å), and is 11.3 Å thick, with its lowest 70% of atoms held and Al and Cu outermost. That cell is monoclinic, with β = 124.9°. In rev-vdW-DF2 it had the lowest surface energy of 43 endings of 6 low-index faces that aren't polar, each in its smallest cell, at chemical potentials midway between those of the film's equilibria with its two neighbouring solids. In rev-vdW-DF2's tests of this slab with Cl, CO and an adatom, a finer k-mesh than the energies' moved an energy of adsorption by up to 0.02 eV (1.6%), a wider cell (where the site was the same) by 0.01 eV (1.1%), and more held layers by 0.05 eV (3.6%), where the percentages are of those energies' mean size. The film is taken to be this form of the crystal, though it may grow in another, or be amorphous.", "method": "Plane-wave PAW DFT. rev-vdW-DF2 made the structures and vibrations, from starts that learned potentials proposed, and r²SCAN+rVV10, optB88-vdW and RPBE are single points on those structures. optB88-vdW is close kin to rev-vdW-DF2, so their agreement shows little, and RPBE has no dispersion, so it binds large fragments too weakly. A star marks what is adsorbed. Each fragment is alone in its cell on a clean face, where a film that grows is crowded and rough. Energies are electronic, with no zero-point energy unless they say so. The slab is Al72Cu66, with its lowest 96 atoms held, in a cell of 1.48 nm² by 30 Å, with a dipole correction. Its k-mesh is 2×2 shifted for structures and 3×3 shifted for energies, which are extrapolated from a Gaussian smearing of 0.2 eV. Each energy had a search for lower electronic states. rev-vdW-DF2's also tested for a magnet, and the other methods have spin only where it found one. Free molecules and solids were relaxed in rev-vdW-DF2 too, in cells and meshes of their own, and each method has one cutoff for them and the slab. Atoms count as bonded within 1.22 times the sum of their covalent radii plus 0.1 Å, and hollows of different stacking aren't told apart. Wavenumbers are with the slab held still, so by the reduced mass the stretch of a bond to one of its atoms is too low, by up to about half where that atom is much the lighter.", "search": "The learned potential PET-MAD relaxed 112 starts, which were made by docking it at random sites. It then tried 96 changes to the lowest. Another learned potential relaxed 144 more starts. DFT relaxed 4 of the proposed structures.", "known_errors": ["Against 9 binding energies of H, O and small molecules on Ru, Rh and Ir, derived from measurements, the mean absolute error was 0.33 eV (29% of the mean size) in rev-vdW-DF2, 0.49 (43%) in r²SCAN+rVV10, 0.33 (29%) in optB88-vdW and 0.29 (25%) in RPBE. In rev-vdW-DF2, all of them were too strong. RPBE's error is mostly that of NH₃ and two alkanes, which it binds too weakly or not at all. In rev-vdW-DF2, 7 differences between them of over 0.2 eV (0.61 on average) were 25% off, and 100% had the right sign. So rev-vdW-DF2 missed our pass mark (0.2 eV and 25%, with differences under 50% off and 85% right in sign). Trends between faces are barely tested. No measured case had a halogen, a precursor or a large ligand, or was on Mo or a compound.", "In all 26 whole reactions that were checked against tabulated enthalpies (of metal halides, carbonyls and RuO₄), all four methods put the way from the gaseous precursor to the film too far uphill, by a mean 1.6 to 1.9 eV a molecule (47% to 57% of the mean size). Their spread doesn't show this error, and how it's shared among the steps is unknown.", "A random 75 early fragments were searched again, about three times as hard and from another seed. In rev-vdW-DF2 that found a state over 0.1 eV lower (3% of a mean formation energy) in 6 of them, by at most 0.8 eV. The larger ones among them had had about 50 to 65 starts on PET-MAD, where later ones have 112."], "first_starts_that_became_something_else_on_PET-MAD": {"Cu(dmap)* + CH3N(CH3)CH2C(CH3)O*": 28, "Cu(CH3N(CH3)CH2C(CH3)O)* + dmap*": 10}, "formation_energy_eV": {"reaction": "Cu(solid) + 10 CH4(g) + 2 H2O(g) + 2 NH3(g) → Cu(CH3N(CH3)CH2C(CH3)O)(dmap)* + 13.5 H2(g)", "rev-vdW-DF2": 6.4, "r²SCAN+rVV10": 7.32, "optB88-vdW": 5.9, "RPBE": 11.34, "range": "5.44 eV, 70% of their mean size (1.42 eV without RPBE)", "signs": "agree"}, "in_rev-vdW-DF2": {"bonded": "Cu to 3 Al and 2 Cu; O to 1 Al (×2); N to 1 Al; C to 1 Al and 1 Cu", "bonds_to_the_slab_Å": {"Cu1–Al(s)": [2.42, 2.79, 2.86], "Cu1–Cu(s)": [2.59, 2.63], "O8–Al(s)": [1.79], "N12–Al(s)": [2.2], "C25–Cu(s)": [2.17], "C25–Al(s)": [2.52], "O26–Al(s)": [1.79]}, "own_bonds_Å": {"C2–C6": 1.53, "Cu1–O8": 2.21, "C6–O8": 1.41, "C6–C9": 1.53, "C9–N12": 1.5, "N12–C13": 1.49, "N12–C17": 1.49, "C21–C25": 1.52, "Cu1–O26": 2.21, "C25–O26": 1.45, "C25–C27": 1.55, "Cu1–N30": 2.17, "C27–N30": 1.5, "N30–C31": 1.47, "N30–C35": 1.47}, "bader_charge_e": -1.88, "bader_charges_e": {"Cu1": 0.13, "C2": 0.01, "C6": 0.56, "O8": -1.33, "C9": 0.26, "N12": -1.09, "C13": 0.26, "C17": 0.27, "C21": 0.03, "C25": 0.26, "O26": -1.27, "C27": 0.28, "N30": -0.93, "C31": 0.3, "C35": 0.3}, "work_function_eV": {"clean": 4.1, "with_it": 3.02}, "d_band_centre_of_the_bonded_atoms_when_clean_eV": -3.53, "largest_move_of_a_slab_atom_Å": 0.43, "poses_and_their_eV_above_it_on_the_structures_mesh": [["Cu to 3 Al and 2 Cu; O to 1 Al (×2); N to 1 Al; C to 1 Al and 1 Cu", 0.0], ["Cu to 3 Al and 2 Cu; O to 1 Al (×2); N to 1 Al (×2); C to 1 Al and 1 Cu", 0.31], ["Cu to 2 Al and 1 Cu; O to 1 Al (×2); C to 1 Al; N to 1 Al", 0.36], ["Cu to 2 Al and 2 Cu; O to 1 Al (×2); N to 1 Al", 0.37]], "structure_Å": "Cu1 0.00 0.00 1.45; C2 2.30 -2.38 3.61; H3 2.38 -1.29 3.69; H4 2.47 -2.82 4.60; H5 3.09 -2.73 2.93; C6 0.92 -2.75 3.05; H7 0.16 -2.44 3.79; O8 0.65 -2.08 1.85; C9 0.84 -4.27 2.90; H10 1.64 -4.62 2.23; H11 1.02 -4.71 3.90; N12 -0.45 -4.85 2.39; C13 -1.61 -4.16 3.01; H14 -1.68 -3.12 2.65; H15 -2.53 -4.69 2.73; H16 -1.52 -4.18 4.12; C17 -0.47 -6.27 2.83; H18 0.42 -6.79 2.43; H19 -0.45 -6.32 3.93; H20 -1.37 -6.77 2.45; C21 -3.97 -0.56 3.10; H22 -4.41 -1.50 2.72; H23 -4.79 0.13 3.32; H24 -3.46 -0.81 4.06; C25 -3.01 0.03 2.08; O26 -1.97 -0.93 1.79; C27 -2.32 1.32 2.59; H28 -2.21 2.07 1.79; H29 -2.92 1.78 3.40; N30 -0.92 1.10 3.08; C31 -0.31 2.40 3.40; H32 0.74 2.26 3.69; H33 -0.34 3.06 2.51; H34 -0.85 2.90 4.23; C35 -0.88 0.25 4.28; H36 -1.28 -0.74 4.05; H37 -1.47 0.71 5.10; H38 0.16 0.15 4.62; Cu(s) 0.03 -0.40 -1.15; Al(s) -2.19 -1.18 0.03; Cu(s) 2.12 0.35 0.00; Al(s) 1.38 -2.09 0.21; Al(s) 0.16 1.87 -0.08; Al(s) -0.80 -4.90 0.22; Cu(s) -4.16 0.37 0.27"}, "run_times": ["a search for a fragment's poses with the learned potential PET-MAD (176 atoms): 1,881 s on 16 vCPUs (AMD EPYC).", "relaxations with a learned potential, and not DFT (176 atoms): 42 s on one shared H100.", "rev-vdW-DF2 relaxation of a slab, 5 runs (138 to 176 atoms): 83 to 2,069 s each on 16 vCPUs (AMD EPYC, Intel Xeon).", "rev-vdW-DF2 single point on a slab, with a search for lower electronic states, 3 runs (138 to 176 atoms): 58 to 892 s each on 16 vCPUs (AMD EPYC, Intel Xeon).", "r²SCAN+rVV10 single point on a slab, with a search for lower electronic states, 2 runs (138 to 176 atoms): 311 to 374 s each on 16 vCPUs (AMD EPYC).", "optB88-vdW single point on a slab, with a search for lower electronic states, 2 runs (138 to 176 atoms): 103 to 238 s each on 16 vCPUs (AMD EPYC, Intel Xeon).", "RPBE single point on a slab, with a search for lower electronic states, 2 runs (138 to 176 atoms): 166 to 252 s each on 16 vCPUs (Intel Xeon).", "rev-vdW-DF2 force constants of an adsorbate by finite differences in the DFT code, 7 runs (176 atoms): 962 to 2,613 s each on 16 vCPUs (AMD EPYC, Intel Xeon)."]}